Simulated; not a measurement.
{"formula": "MnF2", "space_group": "P4_2/mnm", "property": "the gap in a hybrid made for molecules, with unscreened exchange at long range", "method": {"name": "a long-range corrected hybrid, starting from the crystal as relaxed in r²SCAN+U (U = 1.7 eV on Mn)", "program": "dft", "settings": {"hybrid": "LC-wPBE"}, "run_in": "LC-ωPBE", "as_run": ["The DFT code calculated the crystal as relaxed in r²SCAN+U, with no atom moved and in its magnetic order, in LC-ωPBE, which has no exact exchange at short range and 100% at long range, on PBE."], "in_general": "CAM-B3LYP (Yanai et al., 2004) and LC-ωPBE (Vydrov and Scuseria, 2006) lack a crystal's screening. Spin–orbit coupling and zero-point motion are left out. Allowing for those, in our tests CAM-B3LYP's gaps were 1 to 3 eV too wide in semiconductors and main-group oxides, and LC-ωPBE's 4 to 5, reaching 5 and 7 with partly filled d shells. CAM-B3LYP was within about 1 eV in alkali halides and alkaline-earth fluorides. The DFT code gives the levels and the moments. Our own scripts find the band edges, taking levels between the k-mesh's points from a like hybrid of shorter range."}, "notes": ["The DFT code calculated the crystal as relaxed in r²SCAN+U, with no atom moved and in its magnetic order, in LC-ωPBE, which has no exact exchange at short range and 100% at long range, on PBE."], "structure": {"cell": {"a": 4.887, "c": 3.319}, "sites": [["Mn", "2a", 0, 0, 0], ["F", "4f", 0.3051, 0.3051, 0]], "relaxed_in": "r²SCAN+U (U = 1.7 eV on Mn)", "starting_structure": "a measured one from the Crystallography Open Database"}, "values": {"band_gap_by_LC-ωPBE_in_eV": 10.35}, "notes_on_the_results": {"notes": ["Band gap (LC-ωPBE): 10.35 eV, indirect, from X to Γ. The least direct gap is 10.40 eV, at Γ. r²SCAN+U's own gap is 3.65 eV, and its least direct gap is 3.69 eV.", "Moments in LC-ωPBE: Mn 4.26 (4.26 before) μB, with a net moment of 0.00 μB per formula unit."]}, "run_times": {"this_calculation": ["LC-ωPBE single point (6 atoms, 64 k-points, spin-polarised): 12 s on 16 vCPUs (Intel Xeon).", "The DFT code, double-range-separated hybrid single point with band energies (6 atoms, 64 k-points, bands at 2 k-points, spin-polarised): 33 s on 16 vCPUs (Intel Xeon).", "Together these used 12 vCPU-minutes."]}}